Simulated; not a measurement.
{"formula": "Ti12In3Ge", "space_group": "Pmmm", "property": "relaxed structure and formation energy", "method": {"name": "r²SCAN", "program": "dft", "known_error": "On alloys and other crystals with few anions or none in our tests, it missed measured formation enthalpies by 0.05 eV per atom and volumes by 1.5% on average. Its competing phases and elements may have used any of our builds. Put on one zero, their energies agreed within 0.13 meV per atom in nine of ten, but about one magnetic run in fifty ended in another state."}, "notes": ["A learned potential took the relaxation's first steps, and DFT finished it. No distortion of lower symmetry was looked for, except any that an order of spins or orbitals brings, so the crystal may be unstable against one.", "The hull is built from a list of measured and predicted phases of these elements, in the same method. Most of those were relaxed by a learned potential and then loosely by DFT, which in a few left the potential's cell as it was.", "In our tests the cohesive energies of 22 transition metals missed by 0.4 eV per atom on average, and a compound carries its elements' errors in proportion.", "The states at the Fermi level are averaged over about 0.1 eV.", "A label such as Ti1 counts that element's sites, in the structure's order.", "Our list of phases has no other structure of this formula, so none was compared.", "r²SCAN can give a metal moments that are too large, or that the real one lacks, and can choose the wrong order."], "caution": "Some of these results are doubtful; see the notes after them.", "structure": {"cell": {"a": 5.229, "b": 5.199, "c": 10.369}, "sites": [["Ti", "2m", 0, 0.2485, 0], ["Ti", "2n", 0, 0.2552, 0.5], ["Ti", "2s", 0.5, 0, 0.1252], ["Ti", "2s", 0.5, 0, 0.3783], ["Ti", "4x", 0.255, 0.5, 0.2591], ["In", "1f", 0.5, 0.5, 0], ["In", "2q", 0, 0, 0.2508], ["Ge", "1h", 0.5, 0.5, 0.5]], "relaxed_in": "r²SCAN", "before_relaxation": {"source": "a calculated one from the Alexandria database", "space_group": "Pmmm", "cell": {"a": 5.2, "b": 5.202, "c": 10.388}, "sites": [["Ti", "2m", 0, 0.2482, 0], ["Ti", "2n", 0, 0.2553, 0.5], ["Ti", "2s", 0.5, 0, 0.1265], ["Ti", "2s", 0.5, 0, 0.3784], ["Ti", "4x", 0.2526, 0.5, 0.2588], ["In", "1f", 0.5, 0.5, 0], ["In", "2q", 0, 0, 0.2509], ["Ge", "1h", 0.5, 0.5, 0.5]]}}, "values": {"formation_energy_eV_per_atom": -0.241, "energy_above_hull_meV_per_atom": 32, "cohesive_energy_eV_per_atom": 4.45, "band_gap_eV": 0.0, "states_at_fermi_level_per_eV_per_atom": 0.92, "unenhanced_sommerfeld_coefficient_mJ_per_K2_per_mol_of_atoms": 2.18, "density_g_per_cm3": 5.84, "volume_Å3_per_atom": 17.62, "magnetic_order": "ferrimagnetic", "kind_of_order_is_decided_in_this_method": false, "net_moment_μB_per_formula_unit": 1.0, "dimensions_of_bonding": 3, "is_polar": false, "nearest_neighbours_Å": {"Ti–Ti": 2.52, "Ti–Ge": 2.81, "Ti–In": 2.9}, "neighbours": {"Ti1 and Ti3": "10 Ti (2 at 2.58 to 2.62 and 8 at 3.19 to 3.27 Å) and 4 In at 2.90 to 2.92 Å", "Ti2 and Ti4": "10 Ti (2 at 2.52 to 2.65 and 8 at 3.10 to 3.19 Å), 2 In at 2.90 to 2.93 Å and 2 Ge at 2.89 to 2.91 Å", "Ti5": "10 Ti (2 at 2.56 to 2.67 and 8 at 3.10 to 3.27 Å), 1 Ge at 2.81 Å and 3 In (2 at 2.92 and 1 at 2.98 Å)", "In1 and In2": "12 Ti at 2.90 to 2.98 Å [icosahedron]", "Ge": "12 Ti (4 at 2.81, 4 at 2.89 and 4 at 2.91 Å) [icosahedron]"}, "lowest_mixture_of_other_formulas": [{"formula": "Ti3In", "space_group": "I4/mmm", "share_of_atoms": 0.75, "formation_energy_eV_per_atom": -0.197, "structure_is_from": "the Materials Project"}, {"formula": "Ti2Ge", "space_group": "P-62m", "share_of_atoms": 0.188, "formation_energy_eV_per_atom": -0.67, "structure_is_from": "Alexandria"}, {"formula": "Ti", "share_of_atoms": 0.062}], "energy_above_that_mixture_meV_per_atom": 32}, "notes_on_the_results": {"notes": ["The formation energy is relative to ω-Ti (lower in r²SCAN than its usual form), tetragonal In and diamond Ge.", "The magnetic order is undecided, since the runs disagree on how the lowest states rank.", "In its magnetic order, a distortion shifts atoms by up to 0.02 Å, which is averaged out in the structure that is given."]}, "run_times": {"relaxation_and_ground_state": ["The learned potential PET-MAD, first guess at the structure, which DFT may not use (16 atoms): 14 s on 4 vCPUs (Intel Xeon).", "r²SCAN single point, 2 runs (16 atoms): 29 s (180 k-points, light settings) and 31 s (48 k-points, spin-polarised) on 4 vCPUs (AMD EPYC).", "r²SCAN single point, 63 runs (spin-polarised): from 9 s to 2.6 min (both of those: 16 atoms, 180 k-points, light settings) on 16 vCPUs, summing to 48 min.", "r²SCAN relaxation (16 atoms, 144 k-points, spin-polarised, 6 steps): 2.9 min on 16 vCPUs (AMD EPYC).", "r²SCAN relaxation, 5 runs (spin-polarised): from 49 s (16 atoms, 144 k-points, 7 steps) to 2.9 min (32 atoms, 64 k-points, 9 steps) on 16 vCPUs, summing to 8.1 min.", "r²SCAN single point, 10 runs (spin-polarised): from 31 s to 4.2 min (both of those: 16 atoms, 180 k-points, light settings) on 16 vCPUs (AMD EPYC), summing to 16 min.", "r²SCAN single point with band energies (32 atoms, 192 k-points, bands at 91 k-points, spin-polarised): 2.2 min on 16 vCPUs (AMD EPYC).", "Together these used 21 vCPU-hours."]}}